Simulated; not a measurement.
{"formula": "NbSe2", "space_group": "P6_3/mmc", "property": "dilute substitutional solute", "of": {"solute": "B", "on_the_site_of": "Se"}, "method": {"name": "r²SCAN+rVV10 supercell, relaxed in a fixed cell and corrected for its strain", "program": "dft", "known_error": "In pure non-magnetic metals, plain r²SCAN missed 22 measured heats of solution by 0.13 eV on average and up to 0.5, 32 changes of volume by 0.6 Å³ and up to 3.8, with transition metals' the worst, and 18 bindings with a vacancy by 0.07 eV and up to 0.2, and all three heats at saturation were 0.3 to 0.7 eV too high; no compound was checked; no magnet was checked in this functional."}, "notes": ["One atom of B took the place of one of Se in a ferromagnetic supercell of 54 atoms that repeats every 10.4 Å, and the atoms were relaxed in the fixed cell.", "The remaining notes are on the crystal's structure and ground state.", "r²SCAN+rVV10 can give a metal moments that are too large, or that the real one lacks, and can choose the wrong order."], "caution": "The crystal's structure or ground state is in some doubt; see the notes after the results.", "structure": {"cell": {"a": 3.475, "c": 12.811}, "sites": [["Nb", "2b", 0, 0, 0.25], ["Se", "4f", "1/3", "2/3", 0.12]], "relaxed_in": "r²SCAN+rVV10", "starting_structure": "a measured one from the Crystallography Open Database"}, "values": {"replaces": "Se", "heat_of_solution_from_its_element_eV": 2.43, "chemical_potential_of_the_replaced_atom_for_that_heat_from_its_element_eV": -0.72, "heat_of_solution_at_saturation_eV": 2.9, "change_of_volume_Å3_per_solute_atom": 0.0}, "ground_state": {"method": "r²SCAN+rVV10", "program": "dft", "energy_above_hull_meV_per_atom": 0, "magnetic_order": "ferromagnetic", "kind_of_order_is_decided_in_this_method": false}, "notes_on_the_results": {"notes": ["Its heat of solution on Se is 2.43 eV, counted from α-rhombohedral B (space group R-3m). That is for the growth of the host that favours the solute most, with a chemical potential, counted from the element at 0 K, of −0.72 eV for Se, in equilibrium with solid Nb₅Se₈ (structure by analogy). At saturation the heat on Se is 2.90 eV, with chemical potentials, counted from the elements at 0 K, of −0.48 eV for B and −0.72 eV for Se, in equilibrium with solid NbBSe (structure by analogy). That heat depends on how stable solid NbBSe really is, for which only a predicted structure was used. The higher the heat at saturation, the less dissolves there. The other elements' sites weren't calculated, and may be cheaper.", "Relaxing moves the nearest atoms: 3 Nb by 0.09 Å outwards. The B ends 1.23 Å off the site, and as nearest neighbours has 1 Se at 2.07 Å and 3 Nb at 2.17 Å. By the cell's stress and the host's bulk modulus, each atom of B would hardly change the crystal's volume, by 0.0 Å³. The B has next to no moment. It changes the crystal's net moment by −3.92 μB.", "No site between the atoms was calculated. The cell was relaxed again after the B had been pushed 0.3 Å off its place, so that no symmetry could hold it. That gained no more than 0.02 eV. A lower form may still have been missed. Zero-point motion and the entropy of vibrations are left out.", "The remaining notes are on the crystal's structure and ground state.", "The magnetic order is undecided, since the lowest states are too close to rank with confidence.", "The gap depends on the order: in r²SCAN+rVV10 and on the same k-points, another state, with opposed spins and no net moment, has a gap of 0.22 eV."]}, "run_times": {"this_property": ["Choice of a supercell: 4 s on 16 vCPUs (AMD EPYC).", "r²SCAN+rVV10 single point, 4 runs (spin-polarised): from 12 s (6 atoms, 1,620 k-points) to 4.3 min (54 atoms, 180 k-points) on 16 vCPUs (AMD EPYC), summing to 4.9 min.", "r²SCAN+rVV10 relaxation in a fixed cell, 3 runs (54 atoms, 3×3×3 k-mesh, spin-polarised): from 84 s (4 steps) to 4.3 min (6 steps) on 16 vCPUs (AMD EPYC), summing to 9.5 min.", "Together these used 3.9 vCPU-hours.", "Its runs, timed or not, include those on the perfect crystal, but not any shared ones behind its elements' energies and its competing phases."]}}